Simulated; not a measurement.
{"formula": "Cs3La2NpSe6", "space_group": "C2/m", "property": "band gap", "method": {"name": "HSE06, without phonons or spin–orbit coupling", "program": "dft", "known_error": "We have no test on such magnets, and in our tests on four magnetic dioxides of actinides HSE06 missed the measured gap by 0.3 eV on average."}, "notes": ["Whether the gap is direct is judged in the zone of the magnetic cell, which is twice as large as the crystal's primitive cell and folds its bands.", "Spin–orbit coupling, which is left out, splits a partly filled f shell, and may change this gap markedly.", "The remaining notes are on the crystal's structure and ground state.", "A partly filled 5f shell has several states in r²SCAN, and a calculation can end in one that is up to 0.1 eV per atom above the lowest, with another gap and another ranking of the magnetic orders.", "The ground state's moments on neptunium are the spins alone, without the orbital moments that spin–orbit coupling brings. The real moments on neptunium, and their order, may be quite different, or they may vanish.", "r²SCAN puts the filled 5f levels of neptunium too high and the empty ones too low, so the real gap may be much wider than r²SCAN's.", "r²SCAN+rVV10 can choose the wrong magnetic order, or give one to a crystal that really has none."], "caution": "The crystal's structure or ground state is in some doubt; see the notes after the results.", "values": {"band_gap_eV": 2.09, "gap_type": "direct", "least_direct_gap_eV": 2.09, "band_gap_with_spin_orbit_eV": null}, "structure": {"cell": {"a": 7.653, "b": 13.255, "c": 8.703, "beta": 107.02}, "sites": [["Cs", "2a", 0, 0, 0], ["Cs", "4g", 0, 0.3319, 0], ["La", "4h", 0, 0.1664, 0.5], ["Np", "2d", 0, 0.5, 0.5], ["Se", "4i", 0.2362, 0, 0.6928], ["Se", "8j", 0.2281, 0.3361, 0.692]], "relaxed_in": "r²SCAN+rVV10", "starting_structure": "a calculated one from the Alexandria database"}, "ground_state": {"method": "r²SCAN+rVV10", "program": "dft", "energy_above_hull_meV_per_atom": 1, "band_gap_eV": 1.18, "band_gap_with_spin_orbit_eV": 0.97, "magnetic_order": "antiferromagnetic"}, "notes_on_the_results": {"notes": ["HSE06 with spin–orbit coupling isn't set up here for magnets. The change that the coupling makes in r²SCAN+rVV10 would leave a gap of 1.88 eV, but what it does to this partly filled shell there needn't hold in HSE06.", "The remaining notes are on the crystal's structure and ground state.", "The ground state's band edges weren't searched for again with spin–orbit coupling, so its gap with that may be too wide."]}, "run_times": {"this_property": ["HSE06 single point with band energies, 2 runs (24 atoms, 12 k-points, bands at 6 k-points, spin-polarised): 88 min to 2.6 h each on 32 vCPUs (Intel Xeon).", "PBEsol+U single point, with its SCF unconverged (24 atoms, 4 k-points, spin-polarised): 3.4 min on 4 vCPUs (Intel Xeon).", "PBEsol+U single point, 2 runs (24 atoms, 4 k-points, spin-polarised): 45 s to 11 min each on 4 vCPUs (Intel Xeon).", "PBEsol+U search for the lowest filling of the orbitals (24 atoms, 4 k-points, spin-polarised, light settings): 12 min on 4 vCPUs (Intel Xeon).", "Together these used 133 vCPU-hours."]}}